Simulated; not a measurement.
{"formula": "MoC", "space_group": "P6_3/mmc", "property": "the elastic constants, and the bulk, shear and Young's moduli", "method": {"name": "small strains, starting from the crystal as relaxed in OFR2", "program": "VASP 6.6.1", "run_in": "OFR2", "as_run": ["VASP strained the relaxed crystal, in OFR2."], "in_general": "The cell is strained slightly along each independent direction, its atoms are relaxed, and the elastic constants are read from the stresses, in the ground state's own method and magnetic order. The moduli are Hill's means for a dense polycrystal at 0 K. They say how a perfect crystal gives at first, and nothing of when it yields or breaks. Our DFT code, VASP or ABINIT gives the forces and stresses, and our own scripts fit the constants to them. Outside our DFT code they also relax the atoms, and they correct VASP's stress for its cutoff."}, "notes": ["VASP strained the relaxed crystal, in OFR2."], "structure": {"cell": {"a": 3.008, "c": 10.632}, "sites": [["Mo", "4f", "1/3", "2/3", 0.62], ["C", "2a", 0, 0, 0], ["C", "2c", "1/3", "2/3", 0.25]], "relaxed_in": "OFR2", "starting_structure": "a calculated one from the Materials Project"}, "values": {"bulk_modulus_in_GPa": 345, "shear_modulus_in_GPa": 134, "Young's_modulus_in_GPa": 356}, "notes_on_the_results": {"notes": ["Elastic constants in GPa (atoms relaxed under strains of about 2%, x along a and y in the plane of a and b): C₁₁ = 521, C₁₂ = 167, C₁₃ = 320, C₃₃ = 477, C₄₄ = 158.", "A polycrystal, by Hill's mean: bulk modulus 345 GPa, shear modulus 134 GPa, Young's modulus 356 GPa, Poisson's ratio 0.33."]}, "run_times": {"this_calculation": ["The learned potential PET-OMat, finite-difference Hessian to precondition DFT's relaxation, 4 runs (8 atoms): 10 to 11 s each on 4 vCPUs (AMD EPYC), summing to 43 s.", "VASP, OFR2 relaxation in a fixed cell for the elastic constants, 2 runs (8 atoms, 3,388 k-points): 5.8 min (3 steps) and 6.2 min (4 steps) on 16 vCPUs (AMD EPYC).", "VASP, OFR2 relaxation in a fixed cell for the elastic constants, 2 runs (8 atoms, 3,388 k-points): 25 min (5 steps) and 27 min (4 steps) on 32 vCPUs (AMD EPYC).", "Together these used 31 vCPU-hours."]}}